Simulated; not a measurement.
{"formula": "SnGe2Si", "space_group": "I-42d", "property": "relaxed structure and formation energy", "method": {"name": "r²SCAN", "program": "dft", "known_error": "On alloys and other crystals with few anions or none in our tests, it missed measured formation enthalpies by 0.05 eV per atom and volumes by 1.5% on average. Its competing phases and elements may have used one too. Put on one zero, their energies agreed within 0.13 meV per atom in nine of ten, but about one magnetic run in fifty ended in another state."}, "notes": ["A learned potential took the relaxation's first steps, and DFT finished it. No distortion of lower symmetry was looked for, except any that an order of spins or orbitals brings, so the crystal may be unstable against one.", "The values with spin–orbit coupling rest on a further run, with no atom moved. All the others leave it out.", "The hull is built from a list of measured and predicted phases of these elements, in the same method. Most of those were relaxed by a learned potential and then loosely by DFT, which in a few left the potential's cell as it was.", "Our list of phases has no other structure of this formula, so none was compared."], "caution": "Some of these results are doubtful; see the notes after them.", "values": {"formation_energy_eV_per_atom": 0.038, "energy_above_hull_meV_per_atom": 38, "cohesive_energy_eV_per_atom": 3.88, "band_gap_eV": 0.67, "gap_is_direct": false, "least_direct_gap_eV": 0.78, "density_g_per_cm3": 4.92, "volume_Å3_per_atom": 24.65, "magnetic_order": "none", "formation_energy_with_spin_orbit_eV_per_atom": 0.039, "band_gap_with_spin_orbit_eV": 0.59, "least_direct_gap_with_spin_orbit_eV": 0.7, "dimensions_of_bonding": 3, "is_polar": false, "nearest_neighbours_Å": {"Ge–Si": 2.41, "Sn–Ge": 2.64}, "neighbours": {"Sn": "4 Ge at 2.64 Å [tetrahedron, angles 107 to 114°]", "Ge": "2 Si at 2.41 Å and 2 Sn at 2.64 Å", "Si": "4 Ge at 2.41 Å [tetrahedron]"}, "shortest_distances_of_other_pairs_Å": {"Ge–Ge": 3.86}, "lowest_mixture_of_other_formulas": [{"formula": "Ge", "share_of_atoms": 0.5}, {"formula": "Si", "share_of_atoms": 0.25}, {"formula": "Sn", "share_of_atoms": 0.25}], "energy_above_that_mixture_meV_per_atom": 38}, "structure": {"cell": {"a": 5.837, "c": 11.575}, "sites": [["Sn", "4a", 0, 0, 0], ["Ge", "8d", 0.2837, 0.25, 0.125], ["Si", "4b", 0, 0, 0.5]], "relaxed_in": "r²SCAN", "before_relaxation": {"source": "a calculated one from the Alexandria database", "space_group": "I-42d", "cell": {"a": 5.899, "c": 11.693}, "sites": [["Sn", "4a", 0, 0, 0], ["Ge", "8d", 0.2846, 0.25, 0.125], ["Si", "4b", 0, 0, 0.5]]}}, "notes_on_the_results": {"notes": ["With a gap as narrow as this crystal's, r²SCAN can put the wrong valley lowest, as it does in Ge.", "The formation energy is relative to grey Sn, diamond Ge and diamond Si.", "No moments survive from a start with parallel spins.", "The band gap is indirect, from Γ to the zone-boundary point k = (0.5, 0.5, 0). The least direct gap lies at Γ. Here k is in the reciprocal axes of the conventional cell.", "At its size, the gap in r²SCAN is typically 20 to 40% too narrow, by our tests, and can be under half the real one."]}, "run_times": {"relaxation_and_ground_state": ["The learned potential PET-MAD, first guess at the structure, which DFT may not use (8 atoms): 14 s on 4 vCPUs (AMD EPYC).", "r²SCAN single point, 3 runs (8 atoms): from 5 s (75 k-points) to 12 s (75 k-points, spin-polarised) on 4 vCPUs, summing to 23 s.", "r²SCAN relaxation (8 atoms, 5×5×5 k-mesh, 4 steps): 9 s on 4 vCPUs (AMD EPYC).", "r²SCAN single point with band energies, 2 runs (8 atoms, 147 k-points): 8 s (bands at 23 k-points) and 16 s (bands at 71 k-points) on 4 vCPUs (AMD EPYC).", "r²SCAN+SOC single point with band energies (8 atoms, 75 k-points, bands at 10 k-points): 21 s on 4 vCPUs (AMD EPYC).", "Together these used 6.1 vCPU-minutes."]}}